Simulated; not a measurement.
{"formula": "Y3Co2In", "space_group": "P4/mmm", "property": "plasma frequency and Fermi velocity", "method": {"name": "r²SCAN", "program": "The DFT code and BoltzTraP2 26.3.1", "known_error": "In our tests on 28 metals, its plasma frequencies missed the measured ones by 13% in the median and were mostly too high, most of all in the magnets Fe and FeSn, at 1.7 and 2.6 times the measured."}, "notes": ["BoltzTraP2 interpolated the bands from 162 irreducible k-points. The sums over the Fermi surface are at 300 K, without spin–orbit coupling. The plasma frequency is Drude's, unscreened. All electrons are taken to have one mean free path λ, which isn't calculated. Correlations that make electrons heavier are left out.", "These are the figures of the magnetic order that is given, and can change much with that order.", "The remaining notes are on the crystal's structure and ground state.", "r²SCAN puts the magnetic metals Cr, Fe and Co too low in energy beside many of their compounds, so one that has been made can seem unstable, most of all where that element is among its competing phases.", "r²SCAN can give a metal moments that are too large, or that the real one lacks, and can choose the wrong order."], "values": {"plasma_frequency_eV": 3.75, "rms_fermi_velocity_1e5_m_per_s": 5.16, "resistivity_times_mean_free_path_1e-16_ohm_m2": 19.6, "lowest_plasma_frequency_eV": 3.13, "highest_plasma_frequency_eV": 4.02, "resistivity_times_mean_free_path_along_best_axis_1e-16_ohm_m2": 16.7, "resistivity_times_mean_free_path_along_worst_axis_1e-16_ohm_m2": 30.7, "spin_polarisation_of_current_percent": 56}, "structure": {"cell": {"a": 3.465, "c": 10.997}, "sites": [["Y", "1a", 0, 0, 0], ["Y", "2g", 0, 0, 0.3025], ["Co", "2h", 0.5, 0.5, 0.1587], ["In", "1d", 0.5, 0.5, 0.5]], "relaxed_in": "r²SCAN", "starting_structure": "a guess, made by putting other elements into a known structure and scaling its cell"}, "ground_state": {"method": "r²SCAN", "program": "dft", "energy_above_hull_meV_per_atom": 36, "magnetic_order": "ferromagnetic"}, "notes_on_the_results": {"notes": ["The plasma frequency is 4.02 eV in the ab plane and 3.13 along c, with a root mean square of 3.75.", "The resistivity times λ is 16.7 × 10⁻¹⁶ Ω m² in the ab plane and 30.7 along c, with a harmonic mean of 19.6.", "The mean plasma frequency is 3.31 eV for the majority spin and 1.76 eV for the minority spin, which add in squares. In these sums the two spins have 0.24 and 0.20 states per eV and atom, with root-mean-square velocities of 6.16 and 3.60 × 10⁵ m/s. With one relaxation time, the current's spin polarisation is 56%, in favour of the majority spin."]}, "run_times": {"this_property": ["r²SCAN single point with band energies, 3 runs (6 atoms, 784 k-points, spin-polarised): from 12 s (bands at 72 k-points) to 16 s (bands at 320 k-points) on 16 vCPUs (AMD EPYC), summing to 41 s.", "BoltzTraP2, band interpolation and Boltzmann transport, 2 runs (6 atoms, 8 bands): 13 s (72 irreducible k-points) and 15 s (162 irreducible k-points) on 4 vCPUs (Intel Xeon).", "Together these used 13 vCPU-minutes."]}}